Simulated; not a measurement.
{"formula": "Cu", "space_group": "Fm-3m", "property": "surface energy and work function", "of": {"face": "(1 1 0)", "termination": "half a plane of Cu, with Cu at 1.26 Å beneath it as cut"}, "method": {"name": "r²SCAN on a slab", "program": "dft", "known_error": "In our r²SCAN tests, work functions were 0.2 eV too low on average and up to 0.7 (37 faces of 16 crystals), and five elements' mean surface energies within 21% of measurement; compounds' are untested."}, "notes": ["The surface stress is rough: in our test on one face of a metal, it went from 0.8 to 1.9 N/m with the mesh and the thickness.", "The cut leaves half of one plane on each side, and a face that ends in a whole plane can have very different values. The measurements needn't be of this ending.", "The cut breaks 66.3 Cu–Cu (2.53 Å) bonds per nm², for the two new faces together.", "The slab is bare and stoichiometric. A learned potential (PET-OMat) chose its cut and starting positions, from which r²SCAN relaxed it. A reconstruction may have been missed, and no other thickness was tried."], "caution": "The crystal's structure or ground state is in some doubt; see the notes after the results.", "values": {"surface_energy_J_per_m2": 1.86, "work_function_eV": 4.5, "tensile_surface_stress_averaged_over_directions_N_per_m": 1.7, "outer_atoms_move_out_from_slab_middle_A": {"Cu": -0.16}}, "measured": ["The measured work function is 4.65 eV (quoted by Aryal et al., arXiv:2507.18933, 2025).", "The measured work function is 4.73 eV, on the (100) face, on a single crystal (quoted by Tran et al., arXiv:1902.07811, 2019).", "The measured work function is 4.48 eV, on the (110) face, by Fowler's photoelectric method, on a single crystal (Gartland et al., Physical Review Letters, 1972).", "The measured work function is 4.94 eV, on the (111) face, by Fowler's photoelectric method, on a single crystal (Gartland et al., Physical Review Letters, 1972).", "The measured work function is 4.53 eV, on the (112) face, by Fowler's photoelectric method, on a single crystal (Gartland et al., Physical Review Letters, 1972).", "A measured value depends on the face, and on how clean and flat the surface was.", "Measured on Cu (Fm-3m): mean surface energy 1.67 J/m².", "Measured on Cu (Fm-3m): mean surface energy 1.78 J/m².", "Measured on Cu (Fm-3m): mean surface energy 1.7 J/m² (approximate, solid-vapour).", "Measured: work function 4.7 eV (fcc, (110) face).", "Measured: work function 4.45 eV (fcc, (110) face)."], "structure": {"cell": {"a": 3.577}, "sites": [["Cu", "4a", 0, 0, 0]], "relaxed_in": "r²SCAN", "starting_structure": "a measured one from the Crystallography Open Database", "slab": {"atoms": 24, "thickness_A": 15.2, "surface_cell": {"a": 2.53, "b": 7.15, "gamma": 90.0}}}, "ground_state": {"method": "r²SCAN", "program": "dft", "energy_above_hull_meV_per_atom": 0, "magnetic_order": "none"}, "notes_on_the_results": {"notes": ["Another cut of this face gives 1.84 J/m².", "The remaining notes are on the crystal's structure and ground state.", "Learned potentials relaxed some other structures of this formula and put them higher, and DFT didn't calculate them, so one may still be lower."]}, "run_times": {"this_property": ["The learned potential PET-OMat, screening and relaxations of candidate slabs, 3 runs (at most 112 atoms): from 17 s (1 face) to 31 s (7 faces) on 16 vCPUs, summing to 73 s.", "r²SCAN relaxation in a fixed cell, 2 runs (225 k-points, cell with vacuum, 4 steps): 27 s (8 atoms) and 44 s (9 atoms) on 4 vCPUs (AMD EPYC).", "r²SCAN relaxation in a fixed cell, 2 runs (cell with vacuum): 50 s (12 atoms, 165 k-points, 3 steps) and 1.9 min (24 atoms, 90 k-points, 4 steps) on 16 vCPUs.", "r²SCAN single point, 5 runs: from 11 s (8 atoms, 484 k-points, cell with vacuum) to 26 s (9 atoms, 484 k-points, cell with vacuum) on 4 vCPUs (AMD EPYC), summing to 86 s.", "r²SCAN single point, 3 runs: from 22 s (12 atoms, 352 k-points, cell with vacuum) to 39 s (2 atoms, 9,152 k-points) on 16 vCPUs, summing to 98 s.", "Together these used 99 vCPU-minutes.", "These runs were for 4 cuts of its faces together."]}}